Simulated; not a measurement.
{"formula": "Rb4Np3PuS8", "space_group": "R-3m", "property": "magnetic ground state among collinear orders", "method": {"name": "r²SCAN+rVV10", "program": "dft", "known_error": "On compounds of Ce, Yb and the actinides in our tests, it told rightly whether a magnet has a net moment or is an antiferromagnet in 29 of 41, and gave moments to 30 of 43 that have no magnetic order."}, "notes": ["The moments are spins alone, and a site's is that within a sphere whose radius is about 0.4 of its atom's shortest bond.", "A label such as S2 counts that element's sites, in the structure's order.", "The values with spin–orbit coupling rest on a further run, with no atom moved and the spins started along c. All the others leave it out. A small change in an actinide's spin doesn't show that the coupling matters little.", "A partly filled 5f shell has several states in r²SCAN, and a calculation can end in one that is up to 0.1 eV per atom above the lowest, with another gap and another ranking of the magnetic orders.", "The moments on neptunium and plutonium are the spins alone, without the orbital moment, which opposes the spin and is usually as large or larger. The real moments on neptunium and plutonium, and their order, may be quite different, or they may vanish. With five 5f electrons plutonium's real moment is about 1 μB at most, and with six it is zero, so a larger spin here doesn't mean a larger real moment.", "The fillings of the 5f orbitals in these states weren't compared, so some of the difference between them may not be a coupling of the spins.", "r²SCAN puts the filled 5f levels of neptunium and plutonium too high and the empty ones too low, so the real gap may be much wider than r²SCAN's.", "With spin–orbit coupling a gap in r²SCAN+rVV10 is usually too narrow, so it needn't be nearer the real one than the gap without."], "caution": "Some of these results are doubtful; see the notes after them.", "structure": {"cell": {"a": 8.343, "c": 22.773}, "sites": [["Rb", "3a", 0, 0, 0], ["Rb", "9e", 0.5, 0, 0], ["Np", "9d", 0.5, 0, 0.5], ["Pu", "3b", 0, 0, 0.5], ["S", "6c", 0, 0, 0.2326], ["S", "18h", 0.1665, 0.8335, 0.1012]], "relaxed_in": "r²SCAN+rVV10", "starting_structure": "a calculated one from the Alexandria database"}, "values": {"magnetic_order": "ferrimagnetic", "kind_of_order_is_decided_in_this_method": true, "net_moment_μB_per_formula_unit": 9.0, "magnetisation_T": 0.23, "site_moments_μB": {"Np": [3.64, -3.62], "Pu": 4.79, "S2": [-0.02, -0.06]}, "with_spin_orbit": {"sizes_of_spin_moments_μB": {"Np": 3.48, "Pu": 4.61}, "net_spin_moment_μB_per_formula_unit": 8.73}, "without_it_on_the_same_k_points": {"sizes_of_spin_moments_μB": {"Np": 3.63, "Pu": 4.79}, "net_spin_moment_μB_per_formula_unit": 9.0}, "list_of_orders": [{"order": "the ground state's order (spins opposed in 2/3 of the Np–Np pairs at 4.17 Å, 1/3 of the Np–Pu pairs at 4.17 Å, 2/3 of the Np–Np pairs at 7.23 Å and 2/3 at 7.96 Å)", "energy_meV_per_magnetic_atom": -40}, {"order": "spins opposed in 2/3 of the Np–Np pairs at 4.17 Å, 2/3 of the Np–Pu pairs at 4.17 Å, 2/3 of the Np–Np pairs at 7.23 Å and 2/3 at 7.96 Å", "energy_meV_per_magnetic_atom": -22}, {"order": "spins opposed in 2/3 of the Np–Np pairs at 4.17 Å, 2/3 of the Np–Pu pairs at 4.17 Å, 1/3 of the Np–Np pairs at 7.23 Å and 1/3 at 7.96 Å", "energy_meV_per_magnetic_atom": -22}, {"order": "parallel spins", "energy_meV_per_magnetic_atom": 0}, {"order": "Np opposed to Pu (spins opposed in none of the Np–Np pairs at 4.17 Å, all of the Np–Pu pairs at 4.17 Å, none of the Np–Np pairs at 7.23 Å and none at 7.96 Å)", "energy_meV_per_magnetic_atom": 40}]}, "ground_state": {"method": "r²SCAN+rVV10", "program": "dft", "energy_above_hull_meV_per_atom": 0}, "notes_on_the_results": {"notes": ["By their coarse meshes of k-points, the list's energies can be several meV off.", "Spins are opposed in 2/3 of the Np–Np pairs at 4.17 Å and in 1/3 of the Np–Pu pairs at 4.17 Å.", "This is the lowest state found from eight collinear starts. The list's distances and energies, per Np or Pu atom, are from rougher runs with fewer k-points, on the structure relaxed from parallel spins. With the full k-points, and relaxed only where that promised a gain, this state lies 39 meV per Np or Pu atom below parallel spins. Relaxing this order promised next to no gain, so its structure is the one to which the parallel start relaxed. The list leaves out further states, from +5.4 up. In the list, the state at +40 is a metal."]}}